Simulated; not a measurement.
{"formula": "Sr5As2P6", "space_group": "C2/m", "property": "Seebeck coefficient against doping and temperature", "of": {"carriers": "electrons"}, "method": {"name": "Boltzmann equation at a constant relaxation time, on r²SCAN's bands with spin–orbit coupling and without rVV10", "program": "The DFT code and BoltzTraP2 26.3.1", "known_error": "In our only tests with gaps over 1 eV in r²SCAN, on three oxides and TiCoSb, whose gaps reach 2.2 eV, it fell short of all 14 measured coefficients, typically by a third."}, "notes": ["BoltzTraP2 interpolated the bands from 295 k-points that symmetry leaves distinct, and misses further points near the edges by about 5 meV.", "Each mass is that of one parabolic band with as many electrons and the same conductivity or Seebeck coefficient.", "The values without an axis are for grains of all orientations side by side. In so low a symmetry the axes are the conductivity's principal ones, which are found anew at each doping and temperature.", "While one sign of carrier conducts, the coefficient depends on how the relaxation time changes with energy, and not on its length. The second set of values has scattering in proportion to the density of states, which in doped crystals missed measurements by more, nearly always falling short, and sometimes had the wrong sign.", "The highest power factor is sought among the dopings of 10¹⁷ to 10²¹ per cm³ that give the coefficient the carriers' own sign, and leave the Fermi level within 0.5 eV of the gap.", "Doping only moves the Fermi level in the static crystal's bands, which is crude at 10²¹ per cm³. Phonon drag and polarons are left out, and whether the crystal can be so doped or so heated isn't calculated.", "The remaining notes are on the crystal's structure and ground state.", "The gap in r²SCAN+rVV10 is typically 20 to 30% too narrow, by our tests."], "values": {"net_doping_per_cm3": [1e+18, 1e+19, 1e+20, 1e+21], "seebeck_coefficient_microvolt_per_K": {"300 K": [-472, -290, -168, -52], "600 K": [-636, -440, -256, -90], "900 K": [-691, -498, -303, -120]}, "seebeck_coefficient_with_scattering_by_density_of_states_microvolt_per_K": {"300 K": [-349, -161, -33, -17], "600 K": [-490, -295, -124, -36], "900 K": [-576, -381, -195, -62]}, "seebeck_coefficient_by_axis_microvolt_per_K": {"best conducting": {"300 K": [-462, -279, -158, -52], "600 K": [-628, -432, -249, -91], "900 K": [-688, -493, -299, -118]}, "second": {"300 K": [-503, -322, -191, -53], "600 K": [-655, -458, -268, -87], "900 K": [-698, -504, -307, -116]}, "third": {"300 K": [-457, -275, -154, -52], "600 K": [-624, -428, -247, -95], "900 K": [-686, -498, -305, -132]}}, "conductivity_over_relaxation_time_1e18_per_ohm_m_s": {"300 K": [0.055, 0.54, 4.9, 35], "600 K": [0.042, 0.42, 4.0, 30], "900 K": [0.034, 0.33, 3.2, 25]}, "conductivity_over_relaxation_time_by_axis_1e18_per_ohm_m_s": {"best conducting": {"300 K": [0.086, 0.84, 7.0, 47], "600 K": [0.061, 0.6, 5.6, 40], "900 K": [0.047, 0.46, 4.4, 34]}, "second": {"300 K": [0.045, 0.46, 4.9, 43], "600 K": [0.044, 0.44, 4.4, 35], "900 K": [0.037, 0.36, 3.6, 29]}, "third": {"300 K": [0.033, 0.32, 2.6, 17], "600 K": [0.023, 0.22, 2.1, 14], "900 K": [0.017, 0.17, 1.6, 13]}}, "undoped_seebeck_coefficient_microvolt_per_K": {"900 K": -305}, "undoped_seebeck_coefficient_with_scattering_by_density_of_states_microvolt_per_K": {"900 K": -431}, "undoped_seebeck_coefficient_by_axis_microvolt_per_K": {"best conducting": {"900 K": -301}, "second": {"900 K": -378}, "third": {"900 K": -199}}, "undoped_conductivity_over_relaxation_time_1e18_per_ohm_m_s": {"900 K": 0.0032}, "undoped_conductivity_over_relaxation_time_by_axis_1e18_per_ohm_m_s": {"best conducting": {"900 K": 0.0042}, "second": {"900 K": 0.0033}, "third": {"900 K": 0.0021}}, "undoped_carriers_of_each_sign_per_cm3": {"900 K": 6.4e+16}, "fermi_level_above_the_conduction_band_bottom_eV": {"300 K": [-0.06, 0.0, 0.09, 0.22], "600 K": [-0.22, -0.1, 0.03, 0.21], "900 K": [-0.41, -0.23, -0.05, 0.18]}, "conductivity_mass_in_electron_masses": {"300 K": [0.51, 0.52, 0.58, 0.8], "600 K": [0.66, 0.67, 0.7, 0.94], "900 K": [0.85, 0.85, 0.87, 1.1]}, "seebeck_mass_in_electron_masses": {"300 K": [0.85, 0.94, 1.6, 1.8], "600 K": [1.5, 1.5, 1.7, 1.6], "900 K": [1.6, 1.6, 1.6, 1.5]}, "highest_power_factor_over_relaxation_time_1e10_W_per_m_K2_s": {"300 K": 17, "600 K": 34, "900 K": 43}, "doping_at_that_power_factor_per_cm3": {"300 K": 3e+20, "600 K": 4e+20, "900 K": 5e+20}, "seebeck_coefficient_at_that_power_factor_microvolt_per_K": {"300 K": -116, "600 K": -163, "900 K": -179}, "gap_of_these_bands_eV": 1.31}, "structure": {"cell": {"a": 7.299, "b": 12.474, "c": 7.862, "beta": 107.91}, "sites": [["Sr", "2a", 0, 0, 0], ["Sr", "4g", 0, 0.3209, 0], ["Sr", "4h", 0, 0.1686, 0.5], ["As", "4i", 0.2811, 0, 0.7417], ["P", "4i", 0.4426, 0, 0.3401], ["P", "8j", 0.225, 0.3533, 0.7351]], "relaxed_in": "r²SCAN+rVV10", "starting_structure": "a calculated one, made by putting other elements into a structure from the Materials Project or the Crystallography Open Database and relaxing it with the learned potential PET-OMat"}, "ground_state": {"method": "r²SCAN+rVV10", "program": "dft", "energy_above_hull_meV_per_atom": 12, "magnetic_order": "none"}, "notes_on_the_results": {"notes": ["The bands have a gap of 1.31 eV, against a gap of 1.31 eV without spin–orbit coupling.", "Within 0.3 eV of their bottom, the conduction bands have minima at the zone-boundary point k = (0, 0, 0.5) (one valley), at a point near k = (0.32, 0.98, −0.44) (2 valleys, 0.08 eV higher) and at a point near k = (0.55, 0.02, 0.04) (2 valleys, 0.09 eV higher). Here k is in the reciprocal axes of the conventional cell. Valleys with a barrier of under 15 meV between them count as one.", "The undoped values hang on the gap, and the coefficient above all on the assumption that electrons and holes have the same relaxation time. At 900 K they hold only for a perfect crystal, since a real one's defects can outnumber so few carriers. At 300 and 600 K the gap is too wide for the sums to give them."]}, "run_times": {"this_property": ["r²SCAN single point, 2 runs (13 atoms): 9 s (30 k-points) and 21 s (5×5×5 k-mesh) on 4 vCPUs (AMD EPYC).", "r²SCAN single point with band energies (13 atoms, 30 k-points, bands at 70 k-points): 11 s on 16 vCPUs (AMD EPYC).", "r²SCAN single point with band energies, 2 runs (13 atoms, 30 k-points): 14 s (bands at 11 k-points) and 15 s (bands at 27 k-points) on 4 vCPUs (AMD EPYC).", "r²SCAN+SOC single point with band energies, 3 runs (13 atoms, 30 k-points): from 25 s (bands at 39 k-points) to 2.3 min (bands at 181 k-points) on 16 vCPUs, summing to 3.3 min.", "BoltzTraP2, band interpolation and Boltzmann transport (13 atoms, 13 bands, 295 irreducible k-points): 6 s on 4 vCPUs (AMD EPYC).", "BoltzTraP2, band interpolation and search for valleys (13 atoms, 13 bands, 295 irreducible k-points): 4 s on 4 vCPUs (Intel Xeon).", "Together these used 61 vCPU-minutes."]}}